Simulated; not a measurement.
{"series": "CH3NCCH2*, on the clean faces of conductors", "what_changes": "the face", "about": "These values are gathered from the members' own records, and the series may have further members that aren't given here. A pair of members is compared in the methods that have both. The methods disagree on it if two put it in opposite orders, each by more than any stated margin, and it's otherwise too close to tell if one is within that margin. Signs are counted likewise. A percentage is null where the mean size is within the margin. Agreement between methods doesn't show that they're right.", "quantities": [{"quantity": "the energy of CH3NCCH2(g) → CH3NCCH2*, in eV", "methods_and_checks": ["Plane-wave PAW DFT. rev-vdW-DF2 made the structures and vibrations, from starts that learned potentials proposed, and r²SCAN+rVV10, optB88-vdW and RPBE are single points on those structures. optB88-vdW is close kin to rev-vdW-DF2, so their agreement shows little, and RPBE has no dispersion, so it binds large fragments too weakly. A star marks what is adsorbed. Each fragment is alone in its cell on a clean face, where a film that grows is crowded and rough. Energies are electronic, with no zero-point energy unless they say so. Against 9 binding energies of H, O and small molecules on Ru, Rh and Ir, derived from measurements, the mean absolute error was 0.33 eV (29% of the mean size) in rev-vdW-DF2, 0.49 (43%) in r²SCAN+rVV10, 0.33 (29%) in optB88-vdW and 0.29 (25%) in RPBE. In rev-vdW-DF2, all of them were too strong. RPBE's error is mostly that of NH₃ and two alkanes, which it binds too weakly or not at all. In rev-vdW-DF2, 7 differences between them of over 0.2 eV (0.61 on average) were 25% off, and 100% had the right sign. So rev-vdW-DF2 missed our pass mark (0.2 eV and 25%, with differences under 50% off and 85% right in sign). Trends between faces are barely tested. No measured case had a halogen, a precursor or a large ligand, or was on Mo or a compound."], "members": [{"member": "Al₃Sc(111)", "rev-vdW-DF2": -2.56, "r²SCAN+rVV10": -2.73, "optB88-vdW": -2.6, "RPBE": -1.4}, {"member": "CoSi₂(111)", "rev-vdW-DF2": -2.37, "r²SCAN+rVV10": -2.75, "optB88-vdW": -2.29, "RPBE": -1.36}, {"member": "CsCl-type RuSi(110)", "rev-vdW-DF2": -1.86, "r²SCAN+rVV10": -2.09, "optB88-vdW": -1.8, "RPBE": -0.51}, {"member": "IrSi(011)", "rev-vdW-DF2": -2.64, "r²SCAN+rVV10": -3.08, "optB88-vdW": -2.5, "RPBE": -1.62}, {"member": "MnP-type RhSi(011)", "rev-vdW-DF2": -2.26, "r²SCAN+rVV10": -2.54, "optB88-vdW": -2.18, "RPBE": -1.24}, {"member": "NiAl(110)", "rev-vdW-DF2": -1.92, "r²SCAN+rVV10": -2.21, "optB88-vdW": -1.91, "RPBE": -0.7}, {"member": "NiSi₂(111)", "rev-vdW-DF2": -2.13, "r²SCAN+rVV10": -2.36, "optB88-vdW": -2.11, "RPBE": -1.09}, {"member": "Ni₂Al₃(10-11)", "rev-vdW-DF2": -3.22, "r²SCAN+rVV10": -3.4, "optB88-vdW": -3.29, "RPBE": -2.32}, {"member": "Ru(10-11)", "rev-vdW-DF2": -3.52, "r²SCAN+rVV10": -3.83, "optB88-vdW": -3.41, "RPBE": -2.14}, {"member": "RuAl(100)", "rev-vdW-DF2": -2.49, "r²SCAN+rVV10": -2.48, "optB88-vdW": -2.58, "RPBE": -1.61}, {"member": "ScSi(010)", "rev-vdW-DF2": -2.76, "r²SCAN+rVV10": -2.92, "optB88-vdW": -2.8, "RPBE": -1.61}, {"member": "η₂-CuAl(001)", "rev-vdW-DF2": -2.78, "r²SCAN+rVV10": -2.88, "optB88-vdW": -2.91, "RPBE": -1.81}], "agreement": {"margin": 0.05, "all methods but RPBE": {"on_each_member's_sign": {"agree": 12, "disagree": 0}, "on_each_pair's_order": {"agree": 57, "disagree": 6, "too_close_to_tell": 3}}, "all methods": {"on_each_member's_sign": {"agree": 12, "disagree": 0}, "on_each_pair's_order": {"agree": 55, "disagree": 8, "too_close_to_tell": 3}}, "r²SCAN+rVV10 against rev-vdW-DF2": {"on_each_member's_sign": {"agree": 12, "disagree": 0}, "on_each_pair's_order": {"agree": 60, "disagree": 4, "too_close_to_tell": 2}, "mean_difference": -0.23, "mean_absolute_difference_as_percent_of_the_mean_size": 9.1, "mean_absolute_difference_in_changes_between_members_as_percent_of_their_mean_size": 24.9}, "optB88-vdW against rev-vdW-DF2": {"on_each_member's_sign": {"agree": 12, "disagree": 0}, "on_each_pair's_order": {"agree": 62, "disagree": 2, "too_close_to_tell": 2}, "mean_difference": 0.0108, "mean_absolute_difference_as_percent_of_the_mean_size": 2.9, "mean_absolute_difference_in_changes_between_members_as_percent_of_their_mean_size": 17.8}, "RPBE against rev-vdW-DF2": {"on_each_member's_sign": {"agree": 12, "disagree": 0}, "on_each_pair's_order": {"agree": 59, "disagree": 2, "too_close_to_tell": 5}, "mean_difference": 1.09, "mean_absolute_difference_as_percent_of_the_mean_size": 42.9, "mean_absolute_difference_in_changes_between_members_as_percent_of_their_mean_size": 32.9}}}]}